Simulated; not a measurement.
{"formula": "PbCo(SeO3)2", "space_group": "Pna2_1", "property": "electric field gradients and quadrupole couplings", "method": {"name": "r²SCAN+U (U = 2.3 eV on Co)", "program": "dft", "known_error": "In our tests on 74 crystals, none a known magnet or with a U, 83 quadrupole couplings lay typically 10% from the measured ones, but small ones can be far off, and in four salts with nearly degenerate d orbitals Fe's Mössbauer splittings were mostly 1.6 to 3 times too large."}, "notes": ["The gradients are for atoms at rest. Vzz is the tensor's principal value of largest size. A coupling is the size of eQVzz/h, for the isotope's tabulated quadrupole moment Q (Stone, IAEA, INDC(NDS)-0833, 2021). A site's number counts its element's sites in the structure's order.", "Spin–orbit coupling is left out, which can move the gradients at and beside Pb. In our tests it moved some heavy elements' by next to nothing, and Bi's in Bi₂Se₃ by over half.", "We haven't compared a gradient at Pb with measurement, so the known error doesn't cover it.", "The gradients are those of the magnetic state, whose order, uneven filling of the orbitals or slight distortion can give a site a gradient or an asymmetry that the structure's symmetry forbids. Where it makes a site's atoms differ, the largest is given. An NQR line leaves out the hyperfine field of that order, which would split it.", "The remaining notes are on the crystal's structure and ground state.", "In our tests on oxides, the gap in r²SCAN with a U missed measured ones by 0.5 eV on average, and was about as often too wide as too narrow.", "With spin–orbit coupling a gap in r²SCAN+U is usually too narrow, so it needn't be nearer the real one than the gap without.", "r²SCAN+U can choose the wrong magnetic order, or give one to a crystal that really has none.", "With a U, an order of the d orbitals can distort a crystal far more than it really does."], "caution": "Some of these results are doubtful; see the notes after them.", "structure": {"cell": {"a": 12.831, "b": 7.97, "c": 5.488}, "sites": [["Pb", "4a", 0.122, 0.0035, 0], ["Co", "4a", 0.0964, 0.6965, 0.4948], ["Se", "4a", 0.0728, 0.2957, 0.4953], ["Se", "4a", 0.2092, 0.4918, 0.9939], ["O", "4a", 0.0106, 0.193, 0.7334], ["O", "4a", 0.0118, 0.1949, 0.2535], ["O", "4a", 0.0128, 0.481, 0.4954], ["O", "4a", 0.1604, 0.9383, 0.4903], ["O", "4a", 0.2114, 0.6247, 0.2367], ["O", "4a", 0.2108, 0.625, 0.7502]], "relaxed_in": "r²SCAN+U (U = 2.3 eV on Co)", "starting_structure": "a measured one from the Crystallography Open Database"}, "values": {"sites": {"Pb": {"Vzz_1e21_V_per_m2": 6.49, "asymmetry": 0.46}, "Co": {"Vzz_1e21_V_per_m2": 8.32, "asymmetry": 0.87, "Vzz_axis": "at 54° to its shortest bond (to O)", "isotope": "59Co", "quadrupole_coupling_size_MHz": 84.5, "highest_NQR_line_MHz": 16.6}, "Se1": {"Vzz_1e21_V_per_m2": -35.8, "asymmetry": 0.14}, "Se2": {"Vzz_1e21_V_per_m2": -33.7, "asymmetry": 0.07}, "O1": {"Vzz_1e21_V_per_m2": 13.1, "asymmetry": 0.09, "isotope": "17O", "quadrupole_coupling_size_MHz": 8.12, "highest_NQR_line_MHz": 2.43}, "O2": {"Vzz_1e21_V_per_m2": 13.1, "asymmetry": 0.14, "isotope": "17O", "quadrupole_coupling_size_MHz": 8.09, "highest_NQR_line_MHz": 2.42}, "O3": {"Vzz_1e21_V_per_m2": 13.9, "asymmetry": 0.24, "isotope": "17O", "quadrupole_coupling_size_MHz": 8.62, "highest_NQR_line_MHz": 2.56}, "O4": {"Vzz_1e21_V_per_m2": 13.3, "asymmetry": 0.07, "isotope": "17O", "quadrupole_coupling_size_MHz": 8.25, "highest_NQR_line_MHz": 2.47}, "O5": {"Vzz_1e21_V_per_m2": 13.9, "asymmetry": 0.12, "isotope": "17O", "quadrupole_coupling_size_MHz": 8.63, "highest_NQR_line_MHz": 2.58}, "O6": {"Vzz_1e21_V_per_m2": 13.8, "asymmetry": 0.12, "isotope": "17O", "quadrupole_coupling_size_MHz": 8.57, "highest_NQR_line_MHz": 2.56}}}, "ground_state": {"method": "r²SCAN+U", "program": "dft", "energy_above_hull_meV_per_atom": 0, "magnetic_order": "antiferromagnetic"}, "notes_on_the_results": {"notes": ["By Löwdin's projections, Co's d orbitals hold 7.21 electrons, and dxy + dx²−y² − (dxz + dyz)/2 − dz² is +0.31, with z along the axis of Vzz. These counts move charge from anions to cations, so they compare only between sites with like neighbours, and to about 0.03 electron. A positive imbalance makes Vzz more positive, but uneven p orbitals, which aren't counted, often outweigh it.", "Where the asymmetry is near 1, Vzz's sign and axis say little.", "The remaining notes are on the crystal's structure and ground state.", "The crystal's relaxation began in space group Pnma with 40 atoms in the primitive cell, and didn't keep that symmetry.", "The electrons with a U may settle in several states, and this is the lowest that a search found in this cell.", "The ground state's band edges weren't searched for again with spin–orbit coupling, so its gap with that may be too wide."]}, "run_times": {"this_property": ["r²SCAN+U single point with electric field gradients (40 atoms, 105 k-points, spin-polarised): 4.2 min on 16 vCPUs (AMD EPYC).", "r²SCAN+U single point (40 atoms, 105 k-points, spin-polarised): 4.6 min on 16 vCPUs (AMD EPYC).", "Together these used 2.4 vCPU-hours."]}}